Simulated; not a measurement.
{"formula": "Fe", "space_group": "Im-3m", "property": "sound speeds, the Debye temperature, and rough estimates of the thermal conductivity", "method": {"name": "Christoffel's equation for sound, starting from the crystal as relaxed in rev-vdW-DF2", "program": "VASP 6.6.1", "run_in": "rev-vdW-DF2", "by_quantity": ["Debye temperature, longitudinal speed of sound, transverse speed of sound: rev-vdW-DF2, from the elastic constants"], "in_general": "The elastic constants, from strained cells in the ground state's own method, give the speeds and the Debye temperature. Cahill's model gives the conductivity of a glass, and Slack's formula a rough one for the crystal, with no scattering calculated and the anharmonicity guessed from Poisson's ratio. In our test on 51 measured crystals, with r²SCAN's elastic constants, Slack's was typically off by a factor of 2.6, either way. The ground state's own program gives the stresses. Our own scripts fit the elastic constants to them, and apply the published formulas."}, "structure": {"cell": {"a": 2.81}, "sites": [["Fe", "2a", 0, 0, 0]], "relaxed_in": "rev-vdW-DF2", "starting_structure": "a measured one from the Crystallography Open Database"}, "values": {"longitudinal_sound_speed_of_a_polycrystal_in_km/s": 6.31, "shear_sound_speed_of_a_polycrystal_in_km/s": 3.32, "Debye_mean_of_the_sound_speeds_in_km/s": 3.7, "highest_sound_speed_in_any_direction_in_km/s": 6.56, "lowest_sound_speed_in_any_direction_in_km/s": 2.87, "acoustic_impedance_of_a_polycrystal_in_MRayl": 52.7, "Debye_temperature_from_the_elastic_constants_in_K": 494, "least_lattice_thermal_conductivity_at_300_K_by_Cahill's_model_in_W/(m_K)": 1.2, "lattice_thermal_conductivity_at_300_K_by_Slack's_formula_in_W/(m_K)": null}, "notes_on_the_results": {"notes": ["Sound, from the elastic constants by VASP's rev-vdW-DF2: in a polycrystal 6.31 km/s lengthwise and 3.32 in shear, from a bulk modulus of 210 GPa, a shear modulus of 92.4 GPa and a density of 8.36 g/cm³. Its acoustic impedance is 52.7 MRayl.", "The three waves' speeds in km/s are 6.00, 3.67 and 3.67 along a. Over all directions they range from 2.87 to 6.56.", "Debye temperature: 494 K, from a mean speed of 3.70 km/s, which is over the single crystal's directions and weights the slowest waves most.", "Cahill's model gives 1.20 W/(m K) at 300 K for the conductivity that its lattice would have as a glass, which is roughly the least that it could have.", "In rev-vdW-DF2 it is a metal, whose electrons carry and scatter heat, so Slack's estimate is left out."]}, "run_times": {"this_calculation": ["The learned potential PET-OMat, finite-difference Hessian to precondition DFT's relaxation, 3 runs (1 atom): 1 s each on 4 vCPUs (AMD EPYC), summing to 3 s.", "VASP, rev-vdW-DF2 relaxation in a fixed cell for the elastic constants, 3 runs (1 atom, 33×33×33 k-mesh, spin-polarised, 1 step): 67 s to 4.3 min each on 16 vCPUs, summing to 8.5 min.", "Together these used 2.3 vCPU-hours."]}}